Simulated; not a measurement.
{"step": "CH3CC* + O* → CH2CC* + OH*", "face": "W(110)", "about": "Part of a network of reactions for the thermal atomic layer deposition of W on itself. The slab was cut from the crystal at rev-vdW-DF2's lattice (a = 3.172 Å), and is 6.7 Å thick, with its lowest 50% of atoms held. In rev-vdW-DF2's tests of this slab with Cl, CO and an adatom, a finer k-mesh than the energies' moved an energy of adsorption by up to 0.04 eV (2.1%), a wider cell (where the site was the same) by 0.010 eV (0.5%), and more held layers by 0.02 eV (0.8%), where the percentages are of those energies' mean size.", "method": "Plane-wave PAW DFT in our DFT code. rev-vdW-DF2 made the structures and vibrations, from starts that learned potentials proposed, and r²SCAN+rVV10, optB88-vdW and RPBE are single points on those structures. optB88-vdW is close kin to rev-vdW-DF2, so their agreement shows little, and RPBE has no dispersion, so it binds large fragments too weakly. A star marks what is adsorbed. Each fragment is alone in its cell on a clean face, where a film that grows is crowded and rough. Energies are electronic, with no zero-point energy unless they say so. The slab is W64, with its lowest 32 atoms held, in a cell of 1.14 nm² by 22.5 Å, with a dipole correction. Its k-mesh is 3×3 for structures and 3×3 for energies, which are extrapolated from a Gaussian smearing of 0.2 eV. Each energy had a search for lower electronic states. rev-vdW-DF2's also tested for a magnet, and the other methods have spin only where it found one. Wavenumbers are with the slab held still, so by the reduced mass the stretch of a bond to one of its atoms is too low, by up to about half where that atom is much the lighter. Reactants and products are each at their lowest found, and apart, from runs that aren't among those timed here. Atoms count as bonded within 1.22 times the sum of their covalent radii plus 0.1 Å, and hollows of different stacking aren't told apart.", "search": "The learned potential PET-MAD began 18 scans and 40 guesses with the bonds half made, and refined the lowest, which it also tried at 24 other places. Another learned potential climbed from 32 copies of the lowest tops. DFT tried 4 of the lowest paths, and a lower one may exist. Moves between sites and conformers are taken to be faster than the step. One calculator jumped between all these structures, which is the likely cause of any warning on its trajectory's energy.", "known_errors": ["Against 15 barriers of small molecules on Ru, Rh, Ir and NiAl, derived from measurements (three are those of functionals that match molecular beams, one of them RPBE), the mean absolute error was 0.41 eV (46% of the mean size) in rev-vdW-DF2, 0.50 (55%) in r²SCAN+rVV10, 0.35 (39%) in optB88-vdW and 0.16 (18%) in RPBE. On average rev-vdW-DF2 put the 7 from the gas 0.56 eV (77%) too low, the 5 splittings on the surface 0.29 eV (31%) too low and the 3 recombinations 0.28 eV (22%) too high. In rev-vdW-DF2, 29 differences between them of over 0.2 eV (0.87 on average) were 58% off, and 86% had the right sign. So rev-vdW-DF2 missed our pass mark (0.2 eV and 25%, with differences under 50% off and 85% right in sign). RPBE met it. Trends between faces are barely tested. No measured case had a halogen, a precursor or a large ligand, or was on Mo or a silicide.", "A random 162 steps were searched again on PET-MAD alone, about three times as hard and from another seed. In rev-vdW-DF2 its top was over 0.1 eV lower (about 14% of a typical barrier) in 24, and that much higher in 11. Only 10 of the lower ones were converged saddles that lead to the products, and those were at most 0.5 eV lower.", "As a test of the program alone, VASP made r²SCAN+rVV10 single points on the same structures for 1099 steps of smaller fragments without spin. Its barriers differed from our DFT code's by a mean 0.004 eV (0.6% of their mean size), and by at most 0.03."], "outcome": "The top is a saddle that was converged on DFT's forces, with a negative curvature along its mode. DFT relaxations from its two sides gave the structures before and after it. Those could stop at 0.05 eV/Å, so either may be a shelf and no true minimum.", "top_above_the_reactants_eV": {"rev-vdW-DF2": 1.72, "r²SCAN+rVV10": 1.84, "optB88-vdW": 1.8, "RPBE": 1.86, "range": "0.14 eV, 8% of their mean size (0.12 eV without RPBE)"}, "reaction_energy_eV": {"rev-vdW-DF2": 1.41, "r²SCAN+rVV10": 1.46, "optB88-vdW": 1.45, "RPBE": 1.52, "range": "0.11 eV, 8% of their mean size (0.05 eV without RPBE)", "signs": "agree"}, "rates": {"about": "By transition-state theory, at kT/h over the highest in free energy of the top and the two sides, with no tunnelling, diffusion or count of equivalent paths. Where two fragments meet, a constant is per site, and is to be multiplied by both coverages. The adsorbate's atoms vibrate harmonically on a rigid slab, with imaginary modes and those under 50 cm⁻¹ raised to that, which understates the entropy of what is loosely bound.", "°C": [200, 300, 400], "forward": {"rev-vdW-DF2_zero_point_change_to_the_top_eV": -0.15, "rev-vdW-DF2_prefactor_over_the_top_at_300_°C_per_s": "2.9e+12", "log10_rate_constant_per_s": {"rev-vdW-DF2": [-4.3, -1.3, 0.8], "r²SCAN+rVV10": [-5.6, -2.4, -0.2], "optB88-vdW": [-5.1, -2.0, 0.2], "RPBE": [-5.8, -2.6, -0.3], "range": [1.5, 1.3, 1.1], "range_without_RPBE": [1.3, 1.1, 1.0]}}, "backward": {"rev-vdW-DF2_zero_point_change_to_the_top_eV": -0.11, "rev-vdW-DF2_prefactor_over_the_top_at_300_°C_per_s": "3.6e+12", "log10_rate_constant_per_s": {"rev-vdW-DF2": [10.5, 10.8, 11.1], "r²SCAN+rVV10": [9.7, 10.2, 10.5], "optB88-vdW": [10.1, 10.5, 10.8], "RPBE": [10.1, 10.6, 10.8], "range": [0.8, 0.6, 0.6], "range_without_RPBE": [0.8, 0.6, 0.6]}}}, "in_rev-vdW-DF2": {"apart": {"CH3CC*": "C to 3 W (×2)", "O*": "O to 3 W", "CH2CC*": "C to 3 W (×2); C to 1 W", "OH*": "O to 3 W"}, "along_the_path": {"before": {"eV_against_the_top_on_the_structures_mesh": -1.68, "parting_C3–H4_Å": 1.1, "forming_H4–O7_Å": 2.67, "bonded": "C to 3 W (×2); O to 3 W"}, "top": {"eV_against_the_top_on_the_structures_mesh": 0.0, "parting_C3–H4_Å": 1.5, "forming_H4–O7_Å": 1.18, "bonded": "C to 3 W (×2); C to 1 W; O to 2 W"}, "after": {"eV_against_the_top_on_the_structures_mesh": -0.24, "parting_C3–H4_Å": 2.21, "forming_H4–O7_Å": 0.98, "bonded": "C to 3 W (×2); C to 1 W; O to 2 W"}}, "at_the_top": {"bonds_to_the_slab_Å": {"C1–W(s)": [2.01, 2.22, 2.24], "C2–W(s)": [2.18, 2.25, 2.37], "C3–W(s)": [2.42], "O7–W(s)": [2.04, 2.07]}, "own_bonds_Å": {"C1–C2": 1.39, "C2–C3": 1.46, "C3–H5": 1.1, "C3–H6": 1.09, "H4–O7": 1.18}, "bader_charge_e": -2.26, "bader_charges_e": {"C1": -0.81, "C2": -0.59, "C3": -0.28, "H4": 0.44, "H5": 0.06, "H6": 0.05, "O7": -1.13}, "work_function_eV": {"clean": 5.02, "with_it": 4.8}, "d_band_centre_of_the_bonded_atoms_when_clean_eV": 0.0, "largest_move_of_a_slab_atom_Å": 0.11, "wavenumbers_cm-1": "1206i 140 265 295 341 376 410 418 431 570 627 664 891 925 998 1196 1321 1393 1406 2928 3047", "structure_Å": "C1 0.00 0.00 1.36; C2 1.08 -0.86 1.52; C3 2.09 -1.39 2.44; H4 3.48 -1.07 1.97; H5 2.41 -0.63 3.18; H6 1.87 -2.34 2.92; O7 4.45 -0.56 1.52; W(s) -0.32 -1.75 0.00; W(s) -1.27 0.90 0.09; W(s) 1.52 0.91 0.01; W(s) 2.43 -1.79 0.08; W(s) 5.26 -1.76 0.05; W(s) 4.26 0.88 0.09"}}, "run_times": ["a search for a fragment's poses with the learned potential PET-MAD (70 atoms): 277 s on 16 vCPUs (AMD EPYC).", "a search for a step's saddles with the learned potential PET-MAD (71 atoms): 1,192 s on 16 vCPUs (Intel Xeon).", "rev-vdW-DF2 search for a saddle and its ends in our DFT code, with the learned potential PET-MAD choosing the steps, 2 runs (71 atoms): 938 to 1,215 s each on 16 vCPUs (AMD EPYC, Intel Xeon).", "rev-vdW-DF2 relaxation of a slab in our DFT code (64 atoms): 78 s on 16 vCPUs (Intel Xeon).", "rev-vdW-DF2 single point on a slab in our DFT code, with a search for lower electronic states, 3 runs (64 to 71 atoms): 35 to 1,021 s each on 16 vCPUs (AMD EPYC, Intel Xeon).", "r²SCAN+rVV10 single point on a slab in our DFT code, with a search for lower electronic states, 2 runs (64 to 71 atoms): 172 to 196 s each on 16 vCPUs (AMD EPYC, Intel Xeon).", "optB88-vdW single point on a slab in our DFT code, with a search for lower electronic states, 2 runs (64 to 71 atoms): 75 to 89 s each on 16 vCPUs (AMD EPYC, Intel Xeon).", "RPBE single point on a slab in our DFT code, with a search for lower electronic states, 2 runs (64 to 71 atoms): 36 to 56 s each on 16 vCPUs (AMD EPYC).", "searches for saddles and their ends with a learned potential, and not DFT (71 atoms): 5 s on one shared H100.", "rev-vdW-DF2 force constants of an adsorbate by finite differences in our DFT code, 2 runs (71 atoms): 560 to 883 s each on 16 vCPUs (AMD EPYC, Intel Xeon)."]}